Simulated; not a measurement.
{"formula": "CaIrInSn", "space_group": "Amm2", "property": "electric field gradients and quadrupole couplings", "method": {"name": "r²SCAN", "program": "dft", "known_error": "These runs use's own PAW data, which differ from the ground state's."}, "notes": ["The gradients are for atoms at rest. Vzz is the tensor's principal value of largest size. A coupling is the size of eQVzz/h, for the isotope's tabulated quadrupole moment Q (Stone, IAEA, INDC(NDS)-0833, 2021). A site's number counts its element's sites in the structure's order.", "Spin–orbit coupling is left out, which can move the gradients at and beside Ir, In and Sn. In our tests it moved some heavy elements' by next to nothing, and Bi's in Bi₂Se₃ by over half."], "caution": "Some of these results are doubtful; see the notes after them.", "structure": {"cell": {"a": 7.695, "b": 4.35, "c": 10.672}, "sites": [["Ca", "2a", 0, 0, 0], ["Ca", "2b", 0.5, 0, 0.134], ["Ir", "2a", 0, 0, 0.2783], ["Ir", "2b", 0.5, 0, 0.8513], ["In", "4c", 0.3007, 0, 0.423], ["Sn", "4c", 0.2009, 0, 0.7171]], "relaxed_in": "r²SCAN", "starting_structure": "a calculated one from the Open Quantum Materials Database"}, "values": {"sites": {"Ca1": {"Vzz_1e21_V_per_m2": -3.55, "asymmetry": 1.0, "isotope": "43Ca", "quadrupole_coupling_size_MHz": 3.51, "highest_NQR_line_MHz": 0.671}, "Ca2": {"Vzz_1e21_V_per_m2": -3.83, "asymmetry": 0.87, "isotope": "43Ca", "quadrupole_coupling_size_MHz": 3.78, "highest_NQR_line_MHz": 0.743}, "Ir1": {"Vzz_1e21_V_per_m2": -10.8, "asymmetry": 0.38, "Vzz_axis": "along b", "isotope": "191Ir", "quadrupole_coupling_size_MHz": 213, "highest_NQR_line_MHz": 109}, "Ir2": {"Vzz_1e21_V_per_m2": 3.95, "asymmetry": 0.8, "Vzz_axis": "along c (towards a neighbouring Ca)", "isotope": "191Ir", "quadrupole_coupling_size_MHz": 77.9, "highest_NQR_line_MHz": 42.9}, "In": {"Vzz_1e21_V_per_m2": 11.9, "asymmetry": 0.21, "isotope": "115In", "quadrupole_coupling_size_MHz": 222, "highest_NQR_line_MHz": 36.8}, "Sn": {"Vzz_1e21_V_per_m2": 13.5, "asymmetry": 0.34}}}, "ground_state": {"method": "r²SCAN", "program": "dft", "energy_above_hull_meV_per_atom": 0, "magnetic_order": "none"}, "notes_on_the_results": {"notes": ["By Löwdin's projections in the DFT code, Ir1's d orbitals hold 8.25 electrons, and dxy + dx²−y² − (dxz + dyz)/2 − dz² is +0.04, with z along the axis of Vzz; Ir2's d orbitals hold 8.29 electrons, and dxy + dx²−y² − (dxz + dyz)/2 − dz² is −0.06, with z along the axis of Vzz. These counts move charge from anions to cations, so they compare only between sites with like neighbours, and to about 0.03 electron. A positive imbalance makes Vzz more positive, but uneven p orbitals, which aren't counted, often outweigh it.", "The gradient at Ir1 and Ir2 is less sure than the known error says.", "At Ca1, Ca2, In and Sn, a coarser mesh of k-points may change the gradient by up to a quarter, or by 0.04 × 10²¹ V/m² where it is small.", "Where the asymmetry is near 1, Vzz's sign and axis say little."]}, "run_times": {"this_property": ["r²SCAN single point with electric field gradients (8 atoms, 2,240 k-points): 4.2 min on 4 vCPUs (Intel Xeon).", "r²SCAN single point with electric field gradients on a coarser k-mesh as a check (8 atoms, 1,080 k-points): 1.9 min on 4 vCPUs (Intel Xeon).", "r²SCAN single point (8 atoms, 540 k-points): 44 s on 4 vCPUs (AMD EPYC).", "Together these used 28 vCPU-minutes."]}}